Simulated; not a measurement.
{"formula": "Y3AuS", "space_group": "Pnma", "property": "orbital make-up of the electronic states", "method": {"name": "r²SCAN+rVV10, with Löwdin's projections of the states", "program": "our DFT code", "known_error": "In our tests on 61 crystals, our DFT code and VASP agreed within 0.05 eV on a centre and 1 point on a share nine times in ten, but another choice of orbitals often changes a share by 10 to 60% of itself, and typically moves a centre by 0.1 eV, or by 0.3 for an early metal's d and 0.7 for a metal's p."}, "notes": ["Our DFT code projects the states on free atoms' orbitals, made orthogonal by Löwdin's method, and our own script averages over energy, so counts and shares are approximate.", "A shell's centre is the mean energy of the middle 80% of its filled states, over all its element's atoms, and its marks are the means around their 10% and 90% points. Its count includes its share of the bonds, so a formally empty shell has one too.", "Energies are from the Fermi level, and states are counted down to −12 eV, or −17 for Y 4d and S 3p. A shell may have gaps between its marks, so its centre is a mean and needn't be a level. Weight in a distant band can pull a mark far out, and the centre too.", "Densities of states are of both spins, and are converged to about 5%, except beside narrow peaks and in dips. Those at the Fermi level are averaged over about 0.1 eV, so beside a steep edge they take in its tail.", "The rest of the states lies in shells that aren't named, such as most elements' outer s, or in no orbital, as between the atoms. Most metals' empty p shells aren't projected on, so their neighbours' counts and shares take in part of that weight.", "The d shell of Y is wide enough to take in part of the neighbours' states, so its weight in the filled states and at the Fermi level can be too high.", "These states are calculated without spin–orbit coupling, which would split Au 5d."], "values": {"filled_shells": {"Y 4d": {"electrons_per_atom": 2.1, "centre_eV": -2.22, "lower_mark_eV": -6.4, "upper_mark_eV": -0.3}, "Au 5d": {"electrons_per_atom": 9.5, "centre_eV": -5.04, "lower_mark_eV": -5.4, "upper_mark_eV": -4.7}, "S 3p": {"electrons_per_atom": 4.6, "centre_eV": -5.13, "lower_mark_eV": -5.9, "upper_mark_eV": -4.1}}, "states_at_the_fermi_level_per_eV_per_atom": 0.43, "mean_states_per_eV_per_atom_in_ranges_from_the_fermi_level": {"−1.5 to 0 eV": 0.71, "−0.3 to 0 eV": 0.41, "0 to 0.3 eV": 0.55, "0 to 1.5 eV": 0.72}, "shares_at_the_fermi_level_percent": {"Y 4d": 81, "Au 5d": 2, "S 3p": 2, "the rest": 15}, "states_at_the_fermi_level_per_eV_per_atom_of_its_element": {"Y 4d": 0.58, "Au 5d": 0.041, "S 3p": 0.039}}, "structure": {"cell": {"a": 8.871, "b": 3.818, "c": 14.663}, "sites": [["Y", "4c", 0.0096, 0.25, 0.1094], ["Y", "4c", 0.1598, 0.25, 0.5502], ["Y", "4c", 0.3204, 0.25, 0.7889], ["Au", "4c", 0.4069, 0.25, 0.1958], ["S", "4c", 0.1819, 0.25, 0.9549]], "relaxed_in": "r²SCAN+rVV10", "starting_structure": "a calculated one from the Alexandria database"}, "ground_state": {"method": "r²SCAN+rVV10", "program": "our DFT code", "energy_above_hull_meV_per_atom": 37, "magnetic_order": "none"}, "notes_on_the_results": {"notes": ["Within 1.5 eV of the Fermi level the density of states, per eV and atom and averaged over about 0.1 eV, is highest (1.00) at +1.15 eV. Within 1.5 eV of the Fermi level it is lowest (0.36) at −0.10 eV."]}, "run_times": {"this_property": ["Our DFT code, r²SCAN+rVV10 single point with density of states (20 atoms, 108 k-points, 680-point k-mesh for the density of states): 58 s on 16 vCPUs (AMD EPYC)."]}}